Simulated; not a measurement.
{"formula": "FeTa2Se6", "space_group": "C2/m", "property": "relaxed structure and formation energy", "method": {"name": "r²SCAN+rVV10", "program": "dft", "known_error": "On layered crystals in our tests, it missed measured formation enthalpies by 0.08 eV per atom and volumes by 1.9% on average. Its competing phases and elements may have used any of our builds. Put on one zero, their energies agreed within 0.13 meV per atom in nine of ten, but about one magnetic run in fifty ended in another state."}, "notes": ["A learned potential took the relaxation's first steps, and DFT finished it. No distortion of lower symmetry was looked for, except any that an order of spins or orbitals brings, so the crystal may be unstable against one.", "The values with spin–orbit coupling rest on a further run, with no atom moved and the spins started along c. All the others leave it out.", "The hull is built from a list of measured and predicted phases of these elements, in the same method. Most of those were relaxed by a learned potential and then loosely by DFT, which in a few left the potential's cell as it was.", "In our tests the cohesive energies of 22 transition metals missed by 0.4 eV per atom on average, and a compound carries its elements' errors in proportion.", "The states at the Fermi level are averaged over about 0.1 eV.", "A label such as Se1 counts that element's sites, in the structure's order.", "The formation energy is relative to ferromagnetic bcc Fe, bcc Ta and trigonal Se.", "Our list of phases has no other structure of this formula, so none was compared.", "Without a U, r²SCAN+rVV10 can turn an insulating sulfide or selenide with moments into a metal, as r²SCAN did GaV₄S₈ in our tests, though most such metals had no gap in HSE06 either.", "r²SCAN+rVV10 can give a metal moments that are too large, or that the real one lacks, and can choose the wrong order."], "caution": "Some of these results are doubtful; see the notes after them.", "structure": {"cell": {"a": 12.786, "b": 3.401, "c": 10.416, "beta": 118.86}, "sites": [["Fe", "2a", 0, 0, 0], ["Ta", "4i", 0.3267, 0, 0.7159], ["Se", "4i", 0.0023, 0, 0.231], ["Se", "4i", 0.2121, 0, 0.1217], ["Se", "4i", 0.3367, 0, 0.4592]], "relaxed_in": "r²SCAN+rVV10", "before_relaxation": {"source": "a calculated one from the Alexandria database", "space_group": "C2/m", "cell": {"a": 14.126, "b": 3.4, "c": 10.961, "beta": 122.82}, "sites": [["Fe", "2a", 0, 0, 0], ["Ta", "4i", 0.329, 0, 0.7154], ["Se", "4i", 0.0098, 0, 0.2249], ["Se", "4i", 0.2004, 0, 0.1252], ["Se", "4i", 0.3295, 0, 0.4647]]}}, "values": {"formation_energy_eV_per_atom": -0.714, "energy_above_hull_meV_per_atom": 30, "cohesive_energy_eV_per_atom": 4.92, "band_gap_eV": 0.0, "states_at_fermi_level_per_eV_per_atom": 0.17, "unenhanced_sommerfeld_coefficient_mJ_per_K2_per_mol_of_atoms": 0.4, "density_g_per_cm3": 7.47, "volume_Å3_per_atom": 22.04, "magnetic_order": "antiferromagnetic", "kind_of_order_is_decided_in_this_method": false, "net_moment_μB_per_formula_unit": 0.0, "formation_energy_with_spin_orbit_eV_per_atom": -0.711, "band_gap_with_spin_orbit_eV": 0.0, "states_at_fermi_level_with_spin_orbit_per_eV_per_atom": 0.17, "dimensions_of_bonding": 2, "is_polar": false, "nearest_neighbours_Å": {"Fe–Se": 2.38, "Ta–Se": 2.61}, "neighbours": {"Fe": "4 Se (2 at 2.38 and 2 at 2.39 Å) and 4 Ta at 3.20 Å [FeSe₄ square]", "Ta": "7 Se (4 at 2.61, 2 at 2.63 and 1 at 2.74 Å) and 2 Fe at 3.20 Å", "Se1": "1 Fe at 2.39 Å and 2 Ta at 2.61 Å", "Se2": "1 Fe at 2.38 Å, 2 Ta at 2.61 Å and 1 Se at 3.08 Å", "Se3": "3 Ta (2 at 2.63 and 1 at 2.74 Å) and 1 Se at 3.08 Å"}, "shortest_distances_of_other_pairs_Å": {"Fe–Fe": 3.4, "Ta–Ta": 3.4}, "lowest_mixture_of_other_formulas": [{"formula": "TaSe2", "space_group": "P6_3/mmc", "share_of_atoms": 0.417, "formation_energy_eV_per_atom": -0.938, "structure_is_from": "the Materials Project"}, {"formula": "TaSe3", "space_group": "P2_1/m", "share_of_atoms": 0.333, "formation_energy_eV_per_atom": -0.762, "structure_is_from": "the Materials Project"}, {"formula": "Fe4Se5", "space_group": "P4/n", "share_of_atoms": 0.25, "formation_energy_eV_per_atom": -0.396, "structure_is_from": "our own calculations"}], "energy_above_that_mixture_meV_per_atom": 30}, "notes_on_the_results": {"notes": ["Through its 4 Se, Fe shares edges with 4 Ta. Through its 7 Se, Ta shares faces with 2 Ta, and edges with 2 Fe and 2 Ta.", "The strongest bonds, judged by their lengths, form layers, and the shortest contact between those is Se–Se at 3.55 Å.", "The magnetic order is undecided, since the lowest states are too close to rank with confidence.", "It has no gap, as the valence and conduction bands overlap, by at least 0.57 eV.", "With spin–orbit coupling it has no gap, as the valence and conduction bands overlap by at least 0.58 eV. Without it there is none, as they overlap by at least 0.57 eV. The two overlaps come from different k-points, so a change in them needn't all be the coupling's."]}, "run_times": {"relaxation_and_ground_state": ["The learned potential PET-OMat, first guess at the structure, which DFT may not use (9 atoms): 12 s on 4 vCPUs (AMD EPYC).", "r²SCAN+rVV10 single point (9 atoms, 48 k-points, spin-polarised): 22 s on 4 vCPUs (AMD EPYC).", "r²SCAN+rVV10 single point, 20 runs (light settings): from 5 s (9 atoms, 240 k-points, spin-polarised) to 3.4 min (36 atoms, 72 k-points, spin-polarised) on 16 vCPUs, summing to 12 min.", "r²SCAN+rVV10 relaxation, 5 runs (spin-polarised): from 17 s (9 atoms, 225 k-points, 2 steps) to 63 s (18 atoms, 240 k-points, 5 steps) on 16 vCPUs (AMD EPYC), summing to 3.3 min.", "r²SCAN+rVV10 single point with band energies, 3 runs (18 atoms, 240 k-points, spin-polarised): from 48 s (bands at 11 k-points) to 89 s (bands at 190 k-points) on 16 vCPUs (AMD EPYC), summing to 3.2 min.", "r²SCAN+rVV10 single point with density of states (18 atoms, 70 k-points, 560-point k-mesh for the density of states, spin-polarised): 60 s on 16 vCPUs (AMD EPYC).", "r²SCAN+rVV10+SOC single point with density of states (18 atoms, 70 k-points, 560-point k-mesh for the density of states): 3.5 min on 16 vCPUs (AMD EPYC).", "r²SCAN+rVV10+SOC single point with band energies (18 atoms, 70 k-points, bands at 13 k-points): 83 s on 16 vCPUs (AMD EPYC).", "Together these used 6.4 vCPU-hours."]}}